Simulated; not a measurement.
{"formula": "InSe", "space_group": "P-6m2", "property": "relaxed structure and formation energy", "method": {"name": "r²SCAN+rVV10", "program": "dft", "known_error": "On layered crystals in our tests, it missed measured formation enthalpies by 0.08 eV per atom and volumes by 1.9% on average. Its competing phases and elements may have used one too. Put on one zero, their energies agreed within 0.13 meV per atom in nine of ten, but about one magnetic run in fifty ended in another state."}, "notes": ["The hull is built from a list of measured and predicted phases of these elements, in the same method. Most of those were relaxed by a learned potential and then loosely by DFT, which in a few left the potential's cell as it was.", "A label such as In1 counts that element's sites, in the structure's order.", "The formation energy is relative to fcc In and trigonal Se."], "caution": "Some of these results are doubtful; see the notes after them.", "values": {"formation_energy_eV_per_atom": -0.654, "energy_above_hull_meV_per_atom": 0, "cohesive_energy_eV_per_atom": 3.33, "band_gap_eV": 0.8, "gap_is_direct": true, "least_direct_gap_eV": 0.8, "density_g_per_cm3": 5.47, "volume_Å3_per_atom": 29.44, "magnetic_order": "none", "dimensions_of_bonding": 2, "is_polar": false, "nearest_neighbours_Å": {"In–Se": 2.64}, "neighbours": {"In1": "3 Se at 2.64 Å and 1 In at 2.79 Å [InSe₃, with angles of 99°]", "In2": "3 Se at 2.64 Å and 1 In at 2.79 Å [InSe₃, with angles of 99°]", "Se1": "3 In at 2.64 Å", "Se2": "3 In at 2.64 Å"}, "lowest_mixture_of_other_formulas": [{"formula": "In6Se7", "space_group": "P2_1/m", "share_of_atoms": 0.65, "formation_energy_eV_per_atom": -0.645, "structure_is_from": "the Materials Project"}, {"formula": "In4Se3", "space_group": "Pnnm", "share_of_atoms": 0.35, "formation_energy_eV_per_atom": -0.552, "structure_is_from": "the Materials Project"}], "energy_above_that_mixture_meV_per_atom": -42}, "measured": ["Measured: band gap 1.31 eV (4 K, near-band-edge photoluminescence peak).", "Measured on InSe (rhombohedral, R3m): density 5.53 g/cm³.", "Measured on InSe (phase not stated): density 5560 kg/m³.", "Measured on InSe (phase not stated): density 5.55 g/cm³.", "Measured on InSe (phase not stated): formation enthalpy -118 kJ/mol, or -0.6115 eV/atom (powder, 298.15 K, uncertainty 13 kJ/mol, auxiliary data not documented, oxygen combustion calorimetry).", "Measured on InSe (R3m): formation enthalpy -118 kJ/mol (powder, 298 K, standard enthalpy from Barin's thermochemical tables).", "Measured on InSe (phase not stated): formation enthalpy -28 kcal/mol (298 K)."], "structure": {"cell": {"a": 4.019, "c": 16.836}, "sites": [["In", "2g", 0, 0, 0.0827], ["In", "2h", "1/3", "2/3", 0.4173], ["Se", "2g", 0, 0, 0.342], ["Se", "2i", "2/3", "1/3", 0.158]], "relaxed_in": "r²SCAN+rVV10", "before_relaxation": {"source": "a calculated one from the Materials Project", "space_group": "P-6m2", "cell": {"a": 4.047, "c": 18.052}, "sites": [["In", "2g", 0, 0, 0.0774], ["In", "2h", "1/3", "2/3", 0.4226], ["Se", "2g", 0, 0, 0.353], ["Se", "2i", "2/3", "1/3", 0.147]]}}, "notes_on_the_results": {"notes": ["DFT reaches this structure both by itself and after a learned potential has taken the relaxation's first steps. No distortion of lower symmetry was looked for, except any that an order of spins or orbitals brings, so the crystal may be unstable against one.", "Through its 3 Se, each In shares corners with 6 In (In–Se–In 99°).", "The strongest bonds, judged by their lengths, form layers, and the shortest contact between those is Se–Se at 3.87 Å.", "Another structure of this formula, one from the Materials Project in space group R3m, is level with the crystal, and has nearly the same volume.", "No moments survive from a start with parallel spins.", "The band gap is direct, at Γ.", "At its size, the gap in r²SCAN+rVV10 is typically 20 to 40% too narrow, by our tests, and can be under half the real one."]}, "run_times": {"relaxation_and_ground_state": ["r²SCAN+rVV10 single point, 2 runs (8 atoms, 72 k-points, spin-polarised): 9 to 10 s each on 4 vCPUs (AMD EPYC).", "r²SCAN+rVV10 relaxation, 4 runs (8 atoms): from 7 s (72 k-points, 2 steps) to 15 s (72 k-points, 4 steps) on 4 vCPUs (AMD EPYC), summing to 49 s.", "r²SCAN+rVV10 relaxation (8 atoms, 243 k-points, 3 steps): 7 s on 16 vCPUs (AMD EPYC).", "r²SCAN+rVV10 single point with band energies (8 atoms, 128 k-points, bands at 78 k-points): 8 s on 16 vCPUs (AMD EPYC).", "r²SCAN+rVV10 single point with band energies (8 atoms, 128 k-points, bands at 3 k-points): 7 s on 4 vCPUs (AMD EPYC).", "Together these used 9.0 vCPU-minutes."]}}